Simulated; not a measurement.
{"formula": "Li5CuO2S", "space_group": "P4/mmm", "property": "relaxed structure and formation energy", "method": {"name": "r²SCAN", "program": "dft", "known_error": "On compounds other than oxides and halides in our tests, it missed measured formation enthalpies by 0.06 eV per atom and volumes by 1.6% on average. Its competing phases and elements may have used any of our builds. Put on one zero, their energies agreed within 0.13 meV per atom in nine of ten, but about one magnetic run in fifty ended in another state."}, "notes": ["A learned potential took the relaxation's first steps, and DFT finished it. No distortion of lower symmetry was looked for, except any that an order of spins or orbitals brings, so the crystal may be unstable against one.", "The hull is built from a list of measured and predicted phases of these elements, in the same method. Most of those were relaxed by a learned potential and then loosely by DFT, which in a few left the potential's cell as it was.", "In our tests the cohesive energies of 22 transition metals missed by 0.4 eV per atom on average, and a compound carries its elements' errors in proportion.", "A label such as Li1 counts that element's sites, in the structure's order.", "The formation energy is relative to bcc Li, fcc Cu, O₂ molecules and orthorhombic S₈.", "Our list of phases has no other structure of this formula, so none was compared.", "The relaxed crystal is itself among the listed phases, one from the Materials Project.", "r²SCAN binds monovalent Cu in oxides too weakly against divalent Cu and the metal, by about 0.1 eV for each Cu atom in our test against measurement. So it makes Cu₂O unstable against CuO and Cu, though the real one is stable.", "r²SCAN puts Cu's and Ag's filled d levels too high, so such a compound's gap is typically 0.6 to 1.1 eV too narrow, and can close."], "values": {"formation_energy_eV_per_atom": -1.566, "energy_above_hull_meV_per_atom": 64, "cohesive_energy_eV_per_atom": 3.83, "band_gap_eV": 2.63, "gap_is_direct": true, "least_direct_gap_eV": 2.63, "density_g_per_cm3": 2.42, "volume_Å3_per_atom": 12.36, "magnetic_order": "none", "dimensions_of_bonding": 3, "is_polar": false, "nearest_neighbours_Å": {"Cu–O": 1.8, "Li–O": 1.93, "Li–S": 2.55}, "neighbours": {"Li1": "2 O at 2.03 Å (180° apart), 8 Li at 2.55 Å and 4 S at 2.70 Å [LiO₂S₄ octahedron]", "Li2": "2 O at 1.93 Å (161° apart), 2 Li at 2.55 Å and 2 S at 2.55 Å [LiO₂S₂, with angles of 96, 97 and 161°]", "Cu": "2 O at 1.80 Å (180° apart)", "O": "1 Cu at 1.80 Å and 5 Li (4 at 1.93 and 1 at 2.03 Å) [OCuLi₅ octahedron, angles 80 to 100°]", "S": "12 Li (8 at 2.55 and 4 at 2.70 Å) [SLi₁₂ cuboctahedron]"}, "shortest_distances_of_other_pairs_Å": {"Li–Cu": 2.86, "Cu–Cu": 3.81}, "lowest_mixture_of_other_formulas": [{"formula": "Li2O", "space_group": "Fm-3m", "share_of_atoms": 0.5, "formation_energy_eV_per_atom": -1.982, "structure_is_from": "the Materials Project"}, {"formula": "Li2S", "space_group": "Fm-3m", "share_of_atoms": 0.292, "formation_energy_eV_per_atom": -1.511, "structure_is_from": "the Materials Project"}, {"formula": "Cu", "share_of_atoms": 0.111}, {"formula": "Li2SO4", "space_group": "P2_1/c", "share_of_atoms": 0.097, "formation_energy_eV_per_atom": -2.043, "structure_is_from": "the Materials Project"}], "energy_above_that_mixture_meV_per_atom": 64}, "structure": {"cell": {"a": 3.814, "c": 7.65}, "sites": [["Li", "1a", 0, 0, 0], ["Li", "4i", 0, 0.5, 0.222], ["Cu", "1b", 0, 0, 0.5], ["O", "2g", 0, 0, 0.2648], ["S", "1c", 0.5, 0.5, 0]], "relaxed_in": "r²SCAN", "before_relaxation": {"source": "a calculated one from the Materials Project", "space_group": "P4/mmm", "cell": {"a": 3.863, "c": 7.75}, "sites": [["Li", "1a", 0, 0, 0], ["Li", "4i", 0, 0.5, 0.2224], ["Cu", "1b", 0, 0, 0.5], ["O", "2g", 0, 0, 0.2649], ["S", "1c", 0.5, 0.5, 0]]}}, "notes_on_the_results": {"notes": ["Through its 2 O and 4 S, Li1 shares faces with 8 Li, edges with 4 Li, and corners with 20 Li (Li–S–Li 122 to 180°). Through its 2 O and 2 S, Li2 shares faces with 2 Li, edges with 5 Li, and corners with 14 Li (Li–S/O–Li 97 to 180°). That count leaves out Cu.", "No moments survive from a start with parallel spins.", "The band gap is direct, at X."]}, "run_times": {"relaxation_and_ground_state": ["The learned potential PET-MAD, first guess at the structure, which DFT may not use (9 atoms): 18 s on 4 vCPUs (AMD EPYC).", "r²SCAN single point, 2 runs (9 atoms): 5 s (72 k-points, spin-polarised) and 11 s (384 k-points) on 4 vCPUs.", "r²SCAN relaxation (9 atoms, 72 k-points, 5 steps): 5 s on 4 vCPUs (Intel Xeon 6975P-C).", "r²SCAN single point with band energies, 3 runs (9 atoms, 72 k-points): from 3 s (bands at 15 k-points) to 5 s (bands at 78 k-points) on 4 vCPUs, summing to 12 s.", "Together these used 3.4 vCPU-minutes."]}}